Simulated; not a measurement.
{"formula": "YAgTeS", "space_group": "R-3m", "property": "surface energy and band edges", "of": {"face": "(1 0 -1 4)", "termination": "S, with Ag at 0.11 Å beneath it as cut"}, "method": {"name": "r²SCAN+rVV10 on a slab, with HSE06 for the band edges that are marked so", "program": "dft", "known_error": "In our tests on ten faces, ionisation energies were on average 0.4 eV off in HSE06 and 0.8 in r²SCAN, and up to 1.1 and 1.7 too low (MgO), and seven faces' affinities 0.3 and 0.4 eV off on average, and up to 0.9 and 1.2; the surface energy is untested."}, "notes": ["The cut breaks 3.5 Ag–Te (2.90 Å), 3.5 Y–S (2.69 Å) and 3.5 Y–Te (3.27 Å) bonds per nm², besides 1.7 Ag–Ag (3.01 Å) contacts, for the two new faces together.", "The slab is bare and stoichiometric. A learned potential (PET-OMat) chose its cut and starting positions, from which r²SCAN+rVV10 relaxed it, with its middle held. A reconstruction may have been missed.", "The remaining notes are on the crystal's structure and ground state.", "r²SCAN+rVV10 puts Cu's and Ag's filled d levels too high, so such a compound's gap is typically 0.6 to 1.1 eV too narrow, and can close.", "With spin–orbit coupling a gap in r²SCAN+rVV10 is usually too narrow, so it needn't be nearer the real one than the gap without."], "caution": "Some of these results are doubtful; see the notes after them.", "structure": {"cell": {"a": 4.49, "c": 34.896}, "sites": [["Ag", "6c", 0, 0, 0.1886], ["Y", "6c", 0, 0, 0.3836], ["Te", "6c", 0, 0, 0.1076], ["S", "6c", 0, 0, 0.3039]], "relaxed_in": "r²SCAN+rVV10", "starting_structure": "a calculated one from the Alexandria database", "slab": {"atoms": 40, "thickness_A": 17.8, "surface_cell": {"a": 4.49, "b": 12.73, "gamma": 90.0}}}, "values": {"surface_energy_J_per_m2": 0.5, "ionisation_energy_eV": 5.25, "electron_affinity_eV": 3.5, "ionisation_energy_hse06_eV": 5.45, "electron_affinity_hse06_eV": 3.2, "gap_at_face_eV": 1.75, "tensile_surface_stress_averaged_over_directions_N_per_m": 1.3, "outer_atoms_move_out_from_slab_middle_A": {"S": 0.11}}, "ground_state": {"method": "r²SCAN+rVV10", "program": "dft", "energy_above_hull_meV_per_atom": 28, "magnetic_order": "none"}, "notes_on_the_results": {"notes": ["Relaxing moves Ag atoms by up to 1.1 Å, so the values are of a face that has rearranged, and may no longer end as it was cut.", "The surface stress isn't converged with thickness: a thinner slab gives 0.9 N/m.", "The values leave out spin–orbit coupling, which takes the crystal's gap from 1.75 to 1.53 eV, and can move both band edges."]}, "run_times": {"this_property": ["The learned potential PET-OMat, first guess at the structure, which DFT may not use (8 atoms): 13 s on 4 vCPUs (AMD EPYC).", "The learned potential PET-OMat, screening and relaxations of candidate slabs, 3 runs (at most 128 atoms): from 17 s (1 face) to 4.2 min (13 faces) on 16 vCPUs, summing to 5.2 min.", "r²SCAN+rVV10 relaxation in a fixed cell, 6 runs (cell with vacuum): from 6 s (16 atoms, 16 k-points, 4 steps) to 33 s (40 atoms, 8 k-points, 6 steps) on 16 vCPUs, summing to 2.2 min.", "r²SCAN+rVV10 relaxation in a fixed cell, 2 runs (8 atoms, 16 k-points, cell with vacuum, 4 steps): 9 to 11 s each on 4 vCPUs (AMD EPYC).", "r²SCAN+rVV10 single point, 4 runs (10 k-points, cell with vacuum): from 13 s to 21 s (both of those: 24 atoms) on 16 vCPUs (AMD EPYC), summing to 66 s.", "r²SCAN+rVV10 single point, 11 runs: from 5 s (8 atoms, 25 k-points, cell with vacuum) to 25 s (24 atoms, 9 k-points, cell with vacuum) on 4 vCPUs (AMD EPYC), summing to 1.9 min.", "r²SCAN+rVV10 single point with band energies, 4 runs (cell with vacuum): from 5 s (16 atoms, 25 k-points, bands at 16 k-points) to 43 s (40 atoms, 10 k-points, bands at 24 k-points) on 16 vCPUs (AMD EPYC), summing to 93 s.", "r²SCAN+rVV10 single point with band energies, 2 runs (8 atoms, bands at 1 k-point): 5 s (50 k-points) and 5 s (49 k-points) on 4 vCPUs (AMD EPYC).", "HSE06 single point with band energies (8 atoms, 50 k-points, bands at 4 k-points): 42 s on 16 vCPUs (Intel Xeon).", "HSE06 single point, 4 runs (cell with vacuum): from 9 s (8 atoms, 9 k-points) to 49 s (24 atoms, 9 k-points) on 16 vCPUs (AMD EPYC), summing to 94 s.", "Together these used 3.5 vCPU-hours.", "These runs were for 4 cuts of its faces together."]}}